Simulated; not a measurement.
{"material": "amorphous W₅₂Ta₂₆Si₁₅P₇", "family": "amorphous metals", "design": {"base": "W", "second": "Si", "second_percent": 15, "third": "Ta", "third_percent": 26, "fourth": "P", "fourth_percent": 7}, "nominal_atomic_percent": {"P": 7.0, "Si": 15.0, "Ta": 26.0, "W": 52.0}, "method": "The learned potential PET-MAD-S 1.6 cooled 6 melts of about 100 atoms (starting temperature 3300 to 3700 K) at 36 to 41 K/ps, with its pressure corrected to DFT's, to 45% of their starting temperature, and then to 300 K in a few ps. r²SCAN then relaxed each glass's atoms and volume at 0 K. So fast a quench leaves more disorder than a real glass has, and the composition may really crystallise or unmix. VASP then calculated the cells in r²SCAN at one k-point, without spin. A cell counts as relaxed if no force is over 0.15 eV/Å. For the moduli, our DFT code relaxed the atoms of each cell further, to a tolerance of 0.01 eV/Å, in r²SCAN at one k-point, at VASP's volume and with spin treated as in VASP. In the cells that gave moduli, atoms moved by up to 0.64 Å, so some of the moduli are of a slightly different structure from the other values'. Our DFT code then relaxed the atoms again under each of six strains, at ±1%. A cell gives no moduli if an atom then moves by over 0.15 Å. One k-point is coarse for a metal, so a finer mesh could move the moduli either way. The moduli are Voigt's averages, an upper bound. Neighbours are counted within the mean of their solid-angle shells (but within 0.4 Å of the sum of their covalent radii for a pair of B or P with B, Si, P or Ge), and their means are over the atoms. The mean bond length averages each kind of bond's median. The formation energy is from the elements' crystals and molecules, whose runs had their own cutoff and k-meshes, with no correction.", "check_against_measurements": {"summary": "Against measurements on amorphous metals, this method's mean error, and its root-mean-square error in a change, were: density 3% high and 9% (31 cases); Young's modulus 9% low and 17% (58 cases, and 2 with no value). Over amorphous materials of all sorts, they were 1% high and 2% for 50 bond lengths, and 1% high and 13% for 53 coordination numbers. No formation energy or thermal conductivity was compared. Magnetisations were compared almost only for alloys rich in Fe, Co and Ni. The spins start parallel, so a dilute alloy can keep a moment here and really be no ferromagnet, as Co₄₅Y₅₅ did, with 0.12 T. Moduli for which DFT relaxed the atoms under strain, as here, weren't compared with measurements. In those that were, a learned potential proposed how the atoms shift, which relaxes them less fully, and so gives stiffer values. So this record's method is probably further below measured moduli, on average, than that comparison shows.", "properties": {"density": {"bar": "missed, with an error in a change of 9%, against a bar of 5.5% and 80% for predicting no change", "least_change_taken_as_resolved": "10%"}, "Young's modulus": {"bar": "unchecked", "least_change_taken_as_resolved": "22%"}}}, "caution": "Some of these results are doubtful; see the notes after them.", "density_g_per_cm3": {"mean": 15.424, "standard_error": 0.035, "cells": 6}, "youngs_modulus_gpa": {"mean": 190.884, "standard_error": 6.385, "cells": 6}, "mean_coordination": {"mean": 12.3, "standard_error": 0.056, "cells": 6}, "mean_bond_length_angstrom": {"mean": 2.849, "standard_error": 0.004, "cells": 6}, "formation_energy_ev_per_atom": {"mean": 0.022, "standard_error": 0.009, "cells": 6}, "reuss_lower_bound_on_youngs_modulus_gpa": 179.977, "neighbours": {"P": {"Si": {"number": 0.095, "median_distance_angstrom": 2.466}, "Ta": {"number": 3.333, "median_distance_angstrom": 2.605}, "W": {"number": 5.214, "median_distance_angstrom": 2.499}}, "Si": {"P": {"number": 0.044, "median_distance_angstrom": 2.466}, "Si": {"number": 0.667, "median_distance_angstrom": 2.853}, "Ta": {"number": 3.456, "median_distance_angstrom": 2.706}, "W": {"number": 5.911, "median_distance_angstrom": 2.617}}, "Ta": {"P": {"number": 0.897, "median_distance_angstrom": 2.605}, "Si": {"number": 1.994, "median_distance_angstrom": 2.706}, "Ta": {"number": 3.154, "median_distance_angstrom": 3.071}, "W": {"number": 7.372, "median_distance_angstrom": 2.992}}, "W": {"P": {"number": 0.702, "median_distance_angstrom": 2.499}, "Si": {"number": 1.705, "median_distance_angstrom": 2.617}, "Ta": {"number": 3.686, "median_distance_angstrom": 2.992}, "W": {"number": 6.782, "median_distance_angstrom": 2.907}}}, "notes_on_the_results": {"remarks": ["For Si–Si, over half of the pairs counted lie more than 0.4 Å beyond the sum of their covalent radii, so the figures may take in near contacts as well as bonds."]}, "run_times": ["tight r²SCAN relaxation in our DFT code, 6 runs (98 to 102 atoms): 25 to 76 s each on 16 vCPUs (AMD EPYC, Intel Xeon).", "r²SCAN relaxations in our DFT code at a strain of each sign, 36 runs (98 to 102 atoms): 63 to 166 s each on 16 vCPUs (AMD EPYC, Intel Xeon)."]}